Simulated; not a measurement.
{"formula": "CeReH9", "space_group": "P6_3/mmc", "property": "electric field gradients and quadrupole couplings", "method": {"name": "r²SCAN", "program": "dft", "known_error": "In our tests on 74 crystals, none a known magnet or with a U, 83 quadrupole couplings lay typically 10% from the measured ones, but small ones can be far off, and in four salts with nearly degenerate d orbitals Fe's Mössbauer splittings were mostly 1.6 to 3 times too large."}, "notes": ["The gradients are for atoms at rest. Vzz is the tensor's principal value of largest size. A coupling is the size of eQVzz/h, for the isotope's tabulated quadrupole moment Q (Stone, IAEA, INDC(NDS)-0833, 2021). A site's number counts its element's sites in the structure's order. The gradients are calculated with harder PAW data than usual, which can change the gradients at elements other than Re by about a tenth.", "Spin–orbit coupling is left out, which can move the gradients at and beside Ce and Re. In our tests it moved some heavy elements' by next to nothing, and Bi's in Bi₂Se₃ by over half.", "The gradients are those of the magnetic state, whose order, uneven filling of the orbitals or slight distortion can give a site a gradient or an asymmetry that the structure's symmetry forbids. Where it makes a site's atoms differ, the largest is given. An NQR line leaves out the hyperfine field of that order, which would split it.", "Our tests had no ²H.", "The remaining notes are on the crystal's structure and ground state.", "r²SCAN leaves the 4f electron of trivalent Ce at the Fermi level, which can make an insulator a metal. A partly filled 4f shell has several states in r²SCAN, and a calculation can end in one that is up to 0.1 eV per atom above the lowest.", "r²SCAN can give a metal moments that are too large, or that the real one lacks, and can choose the wrong order."], "values": {"sites": {"Ce": {"Vzz_1e21_V_per_m2": null}, "Re": {"Vzz_1e21_V_per_m2": -0.9, "asymmetry": 0.0, "Vzz_axis": "along c", "isotope": "187Re", "quadrupole_coupling_size_MHz": 42.0, "highest_NQR_line_MHz": 12.6}, "H1": {"Vzz_1e21_V_per_m2": 0.97, "asymmetry": 0.52, "isotope": "2H", "quadrupole_coupling_size_MHz": 0.067, "highest_NQR_line_MHz": 0.059}, "H2": {"Vzz_1e21_V_per_m2": 1.05, "asymmetry": 0.3, "isotope": "2H", "quadrupole_coupling_size_MHz": 0.072, "highest_NQR_line_MHz": 0.06}}}, "structure": {"cell": {"a": 4.938, "c": 8.862}, "sites": [["Ce", "2a", 0, 0, 0], ["Re", "2c", "1/3", "2/3", 0.25], ["H", "6h", 0.1353, 0.2706, 0.25], ["H", "12k", 0.4751, 0.9502, 0.1141]], "relaxed_in": "r²SCAN", "starting_structure": "a guess, made by putting other elements into another crystal's structure, and relaxing or resizing it with learned potentials"}, "ground_state": {"method": "r²SCAN", "program": "dft", "energy_above_hull_meV_per_atom": 0, "magnetic_order": "ferromagnetic"}, "notes_on_the_results": {"notes": ["In 10²¹ V/m², Vzz comes out as −0.69 (asymmetry 0.00) at Ce. That isn't given as a value, since the f shell may be partly filled, and this calculation can't be relied on for which of its orbitals are filled.", "By Löwdin's projections, Re's d orbitals hold 6.01 electrons, and dxy + dx²−y² − (dxz + dyz)/2 − dz² is 0.00, with z along the axis of Vzz. These counts move charge from anions to cations, so they compare only between sites with like neighbours, and to about 0.03 electron. A positive imbalance makes Vzz more positive, but uneven p orbitals, which aren't counted, often outweigh it.", "At H1 and H2, a coarser mesh of k-points may change the gradient by up to a quarter, or by 0.04 × 10²¹ V/m² where it is small."]}, "run_times": {"this_property": ["r²SCAN single point with electric field gradients, 2 runs (22 atoms, spin-polarised, 800 eV cutoff): 59 s (600 k-points) and 76 s (1,183 k-points) on 16 vCPUs (Intel Xeon).", "r²SCAN single point (22 atoms, 600 k-points, spin-polarised): 30 s on 16 vCPUs (Intel Xeon).", "Together these used 44 vCPU-minutes."]}}